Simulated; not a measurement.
{"formula": "BeP2", "space_group": "C2/c", "property": "band gap", "method": {"name": "HSE06, without phonons or spin–orbit coupling, but for the values that name the coupling", "program": "dft", "known_error": "In our tests on 150 semiconductors to which it gave 1 to 4 eV, HSE06 missed the measured gap by 0.3 eV on average, and was up to about 1 eV too narrow in ionic ones."}, "notes": ["HSE06's band edges were sought on its k-mesh, at points where the ground state's bands lie at or near their edges, and where its own levels pointed to a narrower gap. So a place that symmetry doesn't fix is usually taken from those bands, and is only rough.", "Coordinates of k are in the reciprocal axes of the conventional cell."], "structure": {"cell": {"a": 10.04, "b": 10.04, "c": 7.923, "beta": 108.42}, "sites": [["Be", "8f", 0.0835, 0.1865, 0.0766], ["Be", "8f", 0.1703, 0.4394, 0.4268], ["P", "4e", 0, 0.0669, 0.25], ["P", "4e", 0, 0.5578, 0.25], ["P", "8f", 0.0807, 0.312, 0.5796], ["P", "8f", 0.166, 0.064, 0.9159], ["P", "8f", 0.2463, 0.3122, 0.2531]], "relaxed_in": "r²SCAN", "starting_structure": "a calculated one from the Materials Project"}, "values": {"band_gap_eV": 1.55, "gap_type": "indirect", "valence_top_at": "Γ", "conduction_bottom_at": "near k = (0.33, 0, 0.42)", "least_direct_gap_eV": 1.65, "least_direct_gap_at": "near k = (0.04, 0.1, −0.01)", "band_gap_with_spin_orbit_eV": 1.53}, "ground_state": {"method": "r²SCAN", "program": "dft", "energy_above_hull_meV_per_atom": 0, "band_gap_eV": 1.06, "magnetic_order": "none"}, "notes_on_the_results": {"notes": ["The gap with spin–orbit coupling is HSE06's, less the 0.02 eV that the coupling takes from the gap in r²SCAN on this structure."]}, "run_times": {"this_property": ["HSE06 single point with band energies (24 atoms, 45 k-points, bands at 4 k-points): 3.7 min on 16 vCPUs (Intel Xeon).", "r²SCAN+SOC single point with band energies (24 atoms, 32 k-points, with a search for the band edges): 10 min on 16 vCPUs (AMD EPYC).", "Together these used 3.7 vCPU-hours.", "Of these, the runs added for a study of the band edges with spin–orbit coupling used 2.7 vCPU-hours."]}}